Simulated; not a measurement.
{"formula": "YTaO4", "space_group": "P2/c", "property": "point defect", "of": {"defect": "Cl on O's site", "site": ["O", "4g", 0.2512, 0.0841, 0.5994]}, "method": {"name": "r²SCAN supercell at one k-point, searched from several starting structures in PBEsol, relaxed in VASP, given its energies by single points in our DFT code, corrected for its size, and set against HSE06's band edges", "program": "VASP 6.6.1 for the supercells' structures, with our DFT code for their energies, our DFT code for the band edges and the permittivity, and pydefect 0.10.1 for the correction", "known_error": "Twenty donors' levels were 0.15 eV from measured ones on average, but the seven deeper than 0.1 eV were 0.4 off and the worst 1.4; formation energies were 0.5 eV off for Schottky and Frenkel pairs, nearly all in halides, and a like calculation of neutral oxygen vacancies was 0.8 eV off. All those tests but the oxygen vacancies' had VASP's energies for the supercells, and not our DFT code's. The cells weren't relaxed again in our DFT code, which would usually change the energies only slightly. A capture's relaxation and emission peak are more sensitive to that."}, "notes": ["The remaining notes are on the crystal's structure and ground state.", "In a wide-gap oxide of Ti, V, Nb, Ta, Mo or W, the gap in r²SCAN is typically 0 to 15% below the measured edge of absorption, by our tests."], "caution": "Some of these results are doubtful; see the notes after them.", "values": {"host_band_gap_eV": 5.67, "stable_charges": [1, 0, -1], "transition_levels": [{"charges": "+1/0", "above_valence_band_eV": 4.81, "below_conduction_band_eV": 0.86}, {"charges": "0/-1", "above_valence_band_eV": 4.94, "below_conduction_band_eV": 0.74}], "formation_energy_with_fermi_level_at_valence_band_top_eV": {"+1": -1.93, "0": 2.88, "-1": 7.82}, "formation_energy_with_fermi_level_in_mid_gap_eV": 0.91, "growth_for_these_energies": {"favours_the_defect": "most", "chemical_potentials_from_elements_at_0_K_eV": {"Cl": -2.2, "O": -4.37}, "in_equilibrium_with": ["elemental Ta", "solid YCl₃ from the Materials Project", "solid Ta₄O₅ (structure by analogy)"]}, "unpaired_electrons": {"+1": 0, "0": 1, "-1": 0}, "capture_of_a_carrier": {"charge_before": 0, "captures": "hole", "zero_phonon_line_eV": 4.81, "relaxation_energy_eV": 0.82, "mean_phonon_energy_meV": 73, "huang_rhys_factor": 11.2, "classical_barrier_to_nonradiative_capture_eV": 4.83, "emission_peak_if_radiative_eV": 3.99, "emission_width_at_300_K_eV": 0.61}}, "structure": {"cell": {"a": 5.115, "b": 5.459, "c": 5.305, "beta": 96.46}, "sites": [["Y", "2e", 0, 0.234, 0.25], ["Ta", "2f", 0.5, 0.6947, 0.25], ["O", "4g", 0.2512, 0.0841, 0.5994], ["O", "4g", 0.2683, 0.4367, 0.9925]], "relaxed_in": "r²SCAN", "starting_structure": "a measured one from the Crystallography Open Database"}, "ground_state": {"method": "r²SCAN", "program": "our DFT code", "energy_above_hull_meV_per_atom": 0, "magnetic_order": "none"}, "notes_on_the_results": {"notes": ["Charges from +1 to −1 were calculated, in a supercell of 72 atoms whose images lie 9.5 Å apart. There, at one mean-value k-point, away from Γ, VASP relaxed ten defect structures with PBEsol, and then, with r²SCAN, the best at each charge that the defect held. A relaxation stops, often at its first step in the second functional, once it is predicted to gain under 4 meV more in the first or 8 meV in the second, and that gain is counted. One that runs out of steps may have up to 50 meV left. The size correction (after Kumagai and Oba) uses a static permittivity of 13 to 21 by axis. Of two sites it is on the one that is lowest at a charge of +1, by 0.45 eV in PBEsol. Its other charges were started only there, and on another site its levels may differ.", "Aligned by the mean electrostatic potential, HSE06's valence-band top lies 0.73 eV below r²SCAN's, and its conduction-band bottom 0.38 eV above r²SCAN's, whose gap is 4.56 eV with the supercell's settings. These values leave out spin–orbit coupling, which narrows the ground state's gap by 0.03 eV. Unless it is said below, a deep level stays put while those edges move, so its depth changes by that edge's shift.", "The formation energies and levels are from single points in our DFT code with r²SCAN, at the same k-point, on the structures that VASP relaxed: the perfect cell's and the defect's at charges of +1, 0 and −1. The elements' energies are our DFT code's too, as the chemical potentials are. The structures, the spins, the orbitals that decide which states count and the relaxation that follows a capture are VASP's. So are r²SCAN's own gap and band edges above, and the energy by which the perfect crystal traps a carrier, which therefore compares only roughly with the energies here.", "At a charge of +1, it has 1 Ta at 2.35 Å, 2 Y at 2.60 Å and 5 O at 2.78 to 2.83 Å, where O had 1 Ta at 1.87 Å, 2 Y at 2.29 to 2.35 Å and 5 O at 2.68 to 2.90 Å. At a charge of 0, with one unpaired electron and 73% of the atoms' spin on one Ta, it has 1 Ta at 2.36 Å, 2 Y at 2.57 to 2.60 Å and 5 O at 2.75 to 2.86 Å, where O had 1 Ta at 1.87 Å, 2 Y at 2.29 to 2.35 Å and 5 O at 2.81 to 3.01 Å, and lies 0.3 Å off the site. At a charge of −1, it has 2 Ta at 2.46 to 2.93 Å, 2 Y at 2.57 to 2.65 Å and 8 O at 2.77 to 2.96 Å, where O had 1 Ta at 1.87 Å, 2 Y at 2.29 to 2.35 Å and 7 O at 2.68 to 3.01 Å, and lies 0.4 Å off the site, and one O atom has moved 0.7 Å off its site.", "At a charge of 0 the defect can capture a hole from the valence-band top, which frees 4.81 eV. The atoms then move, by 2.0 amu^½ Å in mass-weighted distance, and give 0.82 eV to phonons, so the emission peaks at 3.99 eV. Of that relaxation, 0.32 eV is the correction for the cell's size, mostly for the ions' polarisation beyond it. The motion and its forces are only those within the cell. By the forces that set off that motion, the phonons' mean energy is 73 meV, and so the Huang–Rhys factor is 11. That makes the band 0.58 eV wide at half its height in the cold, and 0.61 eV at 300 K. The two states' parabolas cross 4.8 eV up, which is the classical barrier to capture without light. Any error in HSE06's gap passes into these energies. Stiff modes rule the phonons' mean energy, so the Huang–Rhys factor is a lower bound. The hole is taken from its band's edge, though by this method it first traps itself in this crystal, by 0.50 eV, which would lower the zero-phonon line by as much. In our tests in GaN, this method's emission peaks were 0.15 to 0.9 eV too low.", "At a charge of −1 the extra electrons spread widely from each of the search's usual starting structures that settled in PBEsol, whose conduction band lies too low. So four distorted starting structures were relaxed again at a k-point where that band lies 0.19 eV higher. The lowest structure that kept those electrons localised was relaxed in r²SCAN at the usual k-point, and kept them there too.", "Cl₂ and O₂ are taken as no richer than at 1000 K and 1 bar, and all else is at 0 K. With the Fermi level less than 1.93 eV above the valence-band top its energy is below zero, so it would form until it had pushed the Fermi level back.", "The charge 0 is stable by only 0.06 eV, which is within this method's error, so it may not be stable at all. Only the nearest neighbours are listed, so longer bonds may be left out. In such a compound of Ta, HSE06's gap may be too wide as well as too narrow, and the levels' depths err with it. The edges' error also passes into the formation energies of charged states, and of those with a shallow or localised carrier."]}, "run_times": {"this_property": ["Our DFT code, r²SCAN single point, 5 runs: from 7 s (12 atoms, 72 k-points) to 76 s (72 atoms, 1 k-point, spin-polarised) on 4 vCPUs, summing to 2.6 min.", "Our DFT code, HSE06 single point with band energies (12 atoms, 40 k-points, bands at 4 k-points): 84 s on 16 vCPUs (Intel Xeon).", "Our DFT code, r²SCAN single point with band energies (12 atoms, 126 k-points, bands at 4 k-points): 8 s on 4 vCPUs (AMD EPYC).", "Our DFT code, r²SCAN DFPT Γ-point phonons, permittivity and Born charges with their ground state (12 atoms, 72 k-points, further k-points of its own for the field's response): 16 s on 16 vCPUs (AMD EPYC).", "pydefect, finite-size charge corrections, 12 runs: 2 to 3 s each on 4 vCPUs, summing to 28 s.", "Its runs, timed or not, include those on the perfect crystal, and any on an element, but not those behind its hull of competing phases."]}}